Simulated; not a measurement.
{"formula": "Na3Ba4Mg", "space_group": "P4/mmm", "property": "electric field gradients and quadrupole couplings", "method": {"name": "r²SCAN", "program": "dft", "known_error": "In our tests on 74 crystals, 83 quadrupole couplings of various elements lay typically 10% from the measured ones, and within 25% four times in five, though small ones can be far off."}, "notes": ["The gradients are for atoms at rest. Vzz is the tensor's principal value of largest size. A coupling is the size of eQVzz/h, for the isotope's tabulated quadrupole moment Q (Stone, IAEA, INDC(NDS)-0833, 2021). A site's number counts its element's sites in the structure's order."], "caution": "Some of these results are doubtful; see the notes after them.", "values": {"sites": {"Na1": {"Vzz_1e21_V_per_m2": -0.15, "asymmetry": 0.0, "Vzz_axis": "along c", "isotope": "23Na", "quadrupole_coupling_size_MHz": 0.386, "highest_NQR_line_MHz": 0.193}, "Na2": {"Vzz_1e21_V_per_m2": -0.24, "asymmetry": 0.0, "Vzz_axis": "along c", "isotope": "23Na", "quadrupole_coupling_size_MHz": 0.6, "highest_NQR_line_MHz": 0.3}, "Ba1": {"Vzz_1e21_V_per_m2": -1.36, "asymmetry": 0.0, "isotope": "137Ba", "quadrupole_coupling_size_MHz": 7.78, "highest_NQR_line_MHz": 3.89}, "Ba2": {"Vzz_1e21_V_per_m2": 2.2, "asymmetry": 0.0, "isotope": "137Ba", "quadrupole_coupling_size_MHz": 12.5, "highest_NQR_line_MHz": 6.27}, "Mg": {"Vzz_1e21_V_per_m2": 0.18, "asymmetry": 0.0, "isotope": "25Mg", "quadrupole_coupling_size_MHz": 0.863, "highest_NQR_line_MHz": 0.259}}}, "structure": {"cell": {"a": 4.527, "c": 19.48}, "sites": [["Na", "1a", 0, 0, 0], ["Na", "2g", 0, 0, 0.2621], ["Ba", "2h", 0.5, 0.5, 0.1295], ["Ba", "2h", 0.5, 0.5, 0.3943], ["Mg", "1b", 0, 0, 0.5]], "relaxed_in": "r²SCAN", "starting_structure": "a calculated one from the Alexandria database"}, "ground_state": {"method": "r²SCAN", "program": "dft", "energy_above_hull_meV_per_atom": 24, "magnetic_order": "none"}, "notes_on_the_results": {"notes": ["At Ba1, Ba2 and Mg, a coarser mesh of k-points may change the gradient by up to a quarter, or by 0.04 × 10²¹ V/m² where it is small."]}, "run_times": {"this_property": ["r²SCAN single point with electric field gradients (8 atoms, 972 k-points): 14 s on 16 vCPUs (Intel Xeon).", "r²SCAN single point with electric field gradients (8 atoms, 484 k-points): 29 s on 4 vCPUs (Intel Xeon).", "Together these used 5.7 vCPU-minutes."]}}